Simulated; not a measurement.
{"formula": "PrCd3P3", "space_group": "P6_3/mmc", "property": "band gap", "method": {"name": "HSE06, without phonons or spin–orbit coupling", "program": "our DFT code", "known_error": "In our tests on six semiconductors with 4f electrons in the core, HSE06's gap was narrower than the measured one, mostly an edge of absorption, by 0.35 eV on average and by up to 0.6."}, "notes": ["Real 4f levels can lie within the gap, and absorb light below it.", "The remaining notes are on the crystal's structure and ground state.", "Pr is calculated as trivalent, with its 4f electrons held in the core, so their moment and levels are left out. Its PAW file is pslibrary's, regenerated with an added f projector that was set by agreement with VASP."], "structure": {"cell": {"a": 4.294, "c": 21.169}, "sites": [["Pr", "2a", 0, 0, 0], ["Cd", "2c", "1/3", "2/3", 0.25], ["Cd", "4f", "1/3", "2/3", 0.6274], ["P", "2d", "1/3", "2/3", 0.75], ["P", "4f", "1/3", "2/3", 0.0792]], "relaxed_in": "r²SCAN", "starting_structure": "a measured one from the Crystallography Open Database"}, "values": {"band_gap_eV": 0.98, "gap_type": "indirect", "valence_top_at": "Γ", "conduction_bottom_at": "M", "least_direct_gap_eV": 1.44, "least_direct_gap_at": "Γ"}, "ground_state": {"method": "r²SCAN", "program": "our DFT code", "energy_above_hull_meV_per_atom": 0, "band_gap_eV": 0.63, "magnetic_order_without_4f_moments": "none"}, "run_times": {"this_property": ["Our DFT code, HSE06 single point with band energies (14 atoms, 98 k-points, bands at 4 k-points): 3.9 min on 16 vCPUs (AMD EPYC)."]}}